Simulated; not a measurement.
{"material": "amorphous SiO₂/largely crystalline HfO₂ with an oxide layer of 75% Y and 25% Lu", "family": "dipole layers between amorphous silica and largely crystalline hafnia", "design": {"dopant": "Y", "codopant": "Lu", "share": 25}, "added_cations_1e14_per_cm2": {"Lu": 1.81, "Y": 5.44}, "method": "Learned potentials made this structure. NEP89 quenched the two films, and PET-MAD relaxed them, and then, with every mass set to 25 u, melted the middle of the stack at 5000 K, held it at 3200 K for 4.5 ps, cooled it to 1400 K in 9 ps and then to 100 K, and relaxed it. r²SCAN at 500 eV (PAW, Γ point, dipole correction) then relaxed it for up to 12 steps, towards 0.12 eV/Å. Atoms tagged 0 stayed where the potentials put them, and those tagged 2 moved as one body. The undoped stacks' and crystalline oxides' values were calculated beforehand in the DFT code, with the same PAW files. A threshold shift is the vacuum step of a blank, which is the same stack with a layer of HfO₂, less this stack's.", "check_against_measurements": "This method missed its check: for six elements, differences between mean shifts were 0.32 V off, where 0.25 was allowed and predicting no change gives 0.44. That supports a large change's direction, and not its size. The other quantities are unchecked. No measured shift was compared for Lu. Measured with Y alone, in other stacks: −0.14 V for 0.1 nm of its oxide, and −0.22 V for 0.7 nm (Zheng et al., IEEE Transactions on Electron Devices, 2022).", "limits": "There is no silicon channel, gate metal or fixed charge, and the layer was put at the interface by hand. The potentials have no explicit long-range electrostatics. PET-MAD's energies favour large dipoles more than r²SCAN's do, so it probably exaggerates differences between layers. The slab's free faces can set its gap. The melt's height is fixed by an assumed volume for each oxide, which the added thickness mostly repeats.", "note": "This is one small glass. Its step scatters from glass to glass by 0.6 to 1.2 V, depending on the layer, so only the mean of many is a prediction. A state's shares are as the DFT code divides it among the atoms, and another division would give other shares.", "zero_of_the_shifts": "The blank only adds HfO₂ to HfO₂, which should shift nothing, yet its vacuum step lies 0.26 ± 0.05 V from that of the stack with no layer, for an unknown cause. So the zero of these shifts is unsure by about that much, and those from the blank were mostly more negative than the measured ones.", "threshold_shift_of_all_cells_V": {"mean": -0.288, "standard_error": 0.077, "cells": 128, "mean_from_the_stack_with_no_layer": -0.024}, "r2SCAN": {"vacuum_step_hafnia_less_silica_eV": -0.689, "slab_gap_eV": 4.198, "highest_filled_state_shares": {"Si": 0.0, "O": 0.94, "Hf": 0.06, "Y": 0.0, "Lu": 0.0}, "lowest_empty_state_shares": {"Si": 0.0, "O": 0.4, "Hf": 0.6, "Y": 0.0, "Lu": 0.0}, "threshold_shift_V": -1.177, "largest_force_left_eV_per_angstrom": 0.142, "dopants": {"Lu": {"effective_coordination_number": 5.31, "oxygen_bond_angstrom": 2.244, "share_of_its_oxygens_on_Si": 0.73, "share_of_its_oxygens_on_Hf": 0.27}, "Y": {"effective_coordination_number": 5.16, "oxygen_bond_angstrom": 2.253, "share_of_its_oxygens_on_Si": 0.69, "share_of_its_oxygens_on_Hf": 0.42}}, "Si_O_Si_bridges": 37, "oxygens_on_one_Si": 22, "O_O_bonds": 0}, "structure_from_the_learned_potentials": {"cell_angstrom": [10.5, 10.5, 29.0], "elements": "Si O O O O Si O Si O O O O O O O O Si O O O O Si Si O Si Si Si Si O O O O O O O O O Si O O O Si Si O O O Si O Si Si Si Si O O Si O O O O O O O Si Si O O Si Si O Si O O O O O O O Hf O O O O O O Hf Hf Hf Hf Hf Hf Hf O O Hf Hf Hf Hf Hf Hf Hf Hf Hf Hf O O O O O Hf O O O Hf O O Hf O O O O O O O O O O O O O Hf O O Hf O O O O O Hf O O O O O O O O Y O O Y O Lu O Y Lu Y Y O Y O O O O", "tags": "00000110011001011111111110001000100000011011111001110100100101001111111022111212111212111222212111111221221221112122111222122212221122221112211211111111111111111111", "positions_angstrom": [[9.438, 1.567, 7.344], [3.667, 6.087, 7.504], [10.252, 8.343, 5.724], [7.912, 2.169, 7.497], [0.241, 3.894, 8.626], [0.799, 9.397, 10.919], [9.532, 1.75, 15.84], [0.986, 3.529, 7.252], [6.335, 0.138, 7.259], [6.419, 5.663, 11.744], [5.729, 0.476, 11.214], [3.45, 8.221, 9.027], [4.907, 9.695, 5.367], [5.325, 0.07, 16.118], [9.073, 8.654, 8.223], [0.93, 6.308, 13.344], [1.659, 5.579, 12.116], [6.173, 3.071, 11.489], [0.942, 5.505, 10.653], [9.034, 3.46, 20.168], [4.33, 9.13, 13.532], [6.385, 7.029, 10.847], [0.255, 2.73, 15.295], [1.772, 9.141, 12.16], [10.169, 4.972, 9.761], [6.342, 1.71, 7.614], [2.511, 9.424, 8.437], [1.383, 8.343, 5.927], [10.126, 10.485, 11.051], [2.467, 2.821, 7.374], [5.47, 8.047, 7.307], [5.261, 2.635, 6.798], [0.669, 2.082, 13.791], [9.355, 0.16, 6.564], [1.267, 4.969, 6.578], [10.402, 2.577, 6.488], [9.43, 6.233, 8.964], [3.481, 10.419, 5.779], [10.253, 1.352, 8.738], [1.905, 10.06, 9.794], [5.434, 6.653, 9.542], [2.72, 5.62, 6.257], [6.17, 3.617, 14.896], [9.078, 4.418, 10.81], [5.977, 1.967, 9.151], [5.757, 8.235, 11.738], [3.901, 10.246, 16.715], [7.583, 8.795, 5.979], [6.082, 9.27, 6.444], [6.546, 1.71, 10.653], [5.912, 8.696, 13.355], [9.185, 7.701, 9.51], [2.229, 6.995, 5.494], [8.226, 1.691, 10.634], [9.071, 9.065, 6.635], [2.196, 9.582, 5.208], [3.901, 8.987, 17.89], [1.453, 8.596, 7.533], [3.56, 4.339, 5.591], [7.823, 7.624, 10.377], [3.37, 10.364, 7.419], [0.007, 8.113, 10.366], [4.518, 7.212, 8.316], [3.714, 2.834, 6.278], [0.344, 2.39, 11.172], [2.056, 3.961, 12.439], [1.446, 2.409, 12.399], [6.929, 6.472, 15.351], [7.178, 4.949, 14.703], [9.823, 1.413, 10.356], [7.032, 2.506, 14.146], [3.457, 1.497, 5.348], [0.248, 9.859, 21.765], [3.752, 2.085, 21.973], [0.044, 6.512, 17.781], [0.241, 1.048, 18.142], [5.374, 3.457, 20.052], [7.251, 0.613, 23.354], [7.422, 6.576, 18.366], [7.247, 9.859, 21.767], [2.232, 6.592, 16.079], [5.514, 5.994, 19.921], [5.439, 0.804, 19.66], [5.499, 7.02, 23.785], [7.392, 5.061, 19.739], [3.75, 0.611, 23.352], [9.018, 2.294, 18.471], [7.203, 10.214, 19.588], [1.893, 7.388, 18.144], [1.999, 8.45, 22.249], [9.0, 3.203, 22.269], [8.998, 4.577, 23.738], [2.0, 1.763, 23.789], [8.865, 8.005, 17.814], [5.499, 8.45, 22.249], [0.273, 10.139, 19.654], [1.889, 2.337, 18.333], [5.632, 2.436, 18.305], [5.588, 7.435, 18.453], [3.716, 4.908, 19.718], [3.708, 10.145, 19.681], [7.248, 5.87, 23.364], [3.748, 5.87, 23.363], [5.414, 8.735, 20.121], [8.998, 7.019, 23.784], [5.498, 9.824, 23.716], [7.353, 3.644, 18.293], [1.997, 4.577, 23.738], [5.5, 3.202, 22.27], [3.781, 6.354, 18.167], [5.673, 6.419, 16.412], [2.041, 0.816, 19.844], [0.249, 5.869, 23.362], [2.027, 3.51, 20.103], [3.747, 4.61, 21.784], [0.25, 0.613, 23.352], [9.023, 8.814, 19.807], [3.576, 0.993, 17.81], [10.359, 4.256, 15.124], [0.248, 4.611, 21.783], [5.499, 4.578, 23.738], [7.25, 4.612, 21.783], [2.074, 8.716, 20.012], [0.249, 2.088, 21.974], [9.002, 9.822, 23.717], [1.998, 7.019, 23.783], [8.956, 0.818, 19.872], [3.749, 7.333, 21.968], [0.248, 7.333, 21.966], [8.999, 8.449, 22.25], [9.095, 6.015, 20.123], [1.575, 2.411, 16.237], [2.001, 3.202, 22.269], [9.0, 1.762, 23.791], [7.249, 7.333, 21.966], [7.251, 2.088, 21.975], [6.938, 8.961, 18.069], [7.286, 1.188, 17.928], [0.159, 4.964, 19.692], [5.502, 1.762, 23.792], [2.0, 9.824, 23.718], [1.888, 6.046, 19.682], [0.546, 8.98, 17.97], [3.744, 9.858, 21.764], [6.3, 7.312, 14.12], [2.652, 9.857, 15.776], [0.172, 3.599, 18.198], [4.422, 4.399, 12.107], [5.598, 3.278, 16.365], [3.632, 3.676, 18.056], [2.317, 8.12, 14.138], [2.763, 1.531, 12.121], [7.789, 4.104, 12.364], [4.77, 4.218, 14.206], [7.383, 0.464, 15.53], [0.012, 6.32, 15.43], [3.874, 5.068, 16.297], [3.813, 10.196, 11.668], [8.378, 6.933, 15.908], [0.386, 10.303, 16.119], [8.867, 9.597, 16.578], [0.435, 8.451, 14.995], [6.967, 9.8, 13.775], [3.177, 6.165, 12.05]]}, "structure_after_r2SCAN": {"cell_angstrom": [10.5, 10.5, 29.0], "elements": "Si O O O O Si O Si O O O O O O O O Si O O O O Si Si O Si Si Si Si O O O O O O O O O Si O O O Si Si O O O Si O Si Si Si Si O O Si O O O O O O O Si Si O O Si Si O Si O O O O O O O Hf O O O O O O Hf Hf Hf Hf Hf Hf Hf O O Hf Hf Hf Hf Hf Hf Hf Hf Hf Hf O O O O O Hf O O O Hf O O Hf O O O O O O O O O O O O O Hf O O Hf O O O O O Hf O O O O O O O O Y O O Y O Lu O Y Lu Y Y O Y O O O O", "tags": "00000110011001011111111110001000100000011011111001110100100101001111111022111212111212111222212111111221221221112122111222122212221122221112211211111111111111111111", "positions_angstrom": [[9.438, 1.567, 7.344], [3.667, 6.087, 7.504], [10.252, 8.343, 5.724], [7.912, 2.169, 7.497], [0.241, 3.894, 8.626], [0.775, 9.444, 10.858], [9.48, 2.004, 15.584], [0.986, 3.529, 7.252], [6.335, 0.138, 7.259], [6.551, 5.699, 11.648], [5.764, 0.537, 11.219], [3.45, 8.221, 9.027], [4.907, 9.695, 5.367], [5.016, 0.155, 15.67], [9.073, 8.654, 8.223], [0.88, 6.332, 13.078], [1.709, 5.604, 11.929], [6.283, 3.157, 11.431], [1.079, 5.563, 10.436], [8.779, 3.533, 19.676], [4.244, 9.088, 13.361], [6.423, 7.035, 10.752], [0.086, 2.995, 14.869], [1.773, 9.222, 12.066], [10.215, 4.997, 9.732], [6.342, 1.71, 7.614], [2.511, 9.424, 8.437], [1.383, 8.343, 5.927], [10.095, 10.507, 11.046], [2.467, 2.821, 7.374], [5.47, 8.047, 7.307], [5.261, 2.635, 6.798], [0.707, 2.064, 13.621], [9.355, 0.16, 6.564], [1.267, 4.969, 6.578], [10.402, 2.577, 6.488], [9.43, 6.233, 8.964], [3.481, 10.419, 5.779], [10.253, 1.352, 8.738], [1.869, 10.11, 9.733], [5.444, 6.568, 9.484], [2.72, 5.62, 6.257], [5.94, 3.548, 14.598], [9.211, 4.476, 10.862], [5.966, 1.979, 9.143], [5.66, 8.238, 11.522], [3.601, 10.338, 16.274], [7.583, 8.795, 5.979], [6.082, 9.27, 6.444], [6.574, 1.77, 10.647], [5.796, 8.619, 13.147], [9.204, 7.704, 9.496], [2.229, 6.995, 5.494], [8.244, 1.72, 10.592], [9.071, 9.065, 6.635], [2.196, 9.582, 5.208], [3.629, 9.066, 17.413], [1.453, 8.596, 7.533], [3.56, 4.339, 5.591], [7.827, 7.704, 10.324], [3.37, 10.364, 7.419], [0.019, 8.131, 10.337], [4.518, 7.212, 8.316], [3.714, 2.834, 6.278], [0.384, 2.41, 11.055], [2.074, 4.006, 12.282], [1.505, 2.455, 12.242], [6.698, 6.388, 15.088], [6.984, 4.856, 14.515], [9.822, 1.43, 10.331], [6.885, 2.421, 13.986], [3.457, 1.497, 5.348], [0.013, 9.935, 21.289], [3.517, 2.161, 21.497], [-0.193, 6.544, 17.368], [0.142, 1.127, 17.62], [5.208, 3.559, 19.625], [7.016, 0.689, 22.878], [7.191, 6.66, 17.954], [7.012, 9.935, 21.291], [1.983, 6.603, 15.706], [5.277, 6.069, 19.468], [5.193, 0.865, 19.187], [5.264, 7.096, 23.309], [7.148, 5.107, 19.272], [3.515, 0.687, 22.876], [8.817, 2.366, 17.929], [6.984, 10.265, 19.1], [1.66, 7.441, 17.743], [1.764, 8.526, 21.773], [8.765, 3.279, 21.793], [8.762, 4.653, 23.262], [1.765, 1.839, 23.313], [8.651, 8.053, 17.401], [5.264, 8.526, 21.773], [0.077, 10.24, 19.168], [1.673, 2.485, 17.934], [5.418, 2.508, 17.91], [5.337, 7.475, 17.984], [3.487, 5.024, 19.28], [3.468, 10.22, 19.224], [7.013, 5.945, 22.888], [3.514, 5.946, 22.887], [5.173, 8.811, 19.64], [8.763, 7.094, 23.308], [5.263, 9.9, 23.24], [7.133, 3.714, 17.78], [1.762, 4.653, 23.262], [5.265, 3.278, 21.794], [3.509, 6.422, 17.738], [5.416, 6.326, 16.092], [1.819, 0.91, 19.441], [0.014, 5.945, 22.886], [1.783, 3.589, 19.652], [3.512, 4.686, 21.308], [0.015, 0.689, 22.876], [8.761, 8.889, 19.353], [3.253, 1.078, 17.34], [9.82, 4.282, 14.222], [0.013, 4.687, 21.307], [5.264, 4.654, 23.262], [7.014, 4.687, 21.307], [1.851, 8.79, 19.543], [0.014, 2.164, 21.498], [8.767, 9.898, 23.241], [1.763, 7.095, 23.307], [8.78, 0.88, 19.32], [3.514, 7.409, 21.492], [0.013, 7.408, 21.49], [8.764, 8.524, 21.774], [8.833, 6.097, 19.693], [1.458, 3.306, 15.775], [1.766, 3.278, 21.793], [8.765, 1.838, 23.315], [7.014, 7.408, 21.49], [7.016, 2.163, 21.499], [6.684, 9.028, 17.57], [7.053, 1.246, 17.484], [-0.111, 5.061, 19.247], [5.267, 1.838, 23.316], [1.765, 9.9, 23.242], [1.637, 6.119, 19.281], [0.308, 9.03, 17.528], [3.509, 9.934, 21.288], [6.088, 7.191, 13.836], [2.356, 9.978, 15.323], [-0.068, 3.679, 17.773], [4.55, 4.543, 11.761], [5.234, 3.21, 15.992], [3.443, 3.717, 17.703], [2.217, 8.099, 13.909], [2.805, 1.584, 11.945], [7.976, 4.118, 12.465], [4.617, 4.182, 13.837], [7.085, 0.444, 15.236], [-0.189, 6.341, 15.027], [3.456, 4.906, 15.834], [3.825, 10.259, 11.565], [8.161, 6.923, 15.543], [0.114, 10.322, 15.621], [8.663, 9.679, 16.197], [0.2, 8.402, 14.636], [6.903, 9.655, 13.57], [3.2, 6.242, 11.931]]}, "run_times": ["melt and quench of 2 cells with the learned potential PET-MAD, 64 runs (164 atoms): 2,551 to 5,134 s each on 4 vCPUs (AMD EPYC, Intel Xeon).", "r²SCAN relaxation, 128 runs (164 atoms): 140 to 786 s each on 16 vCPUs (AMD EPYC, Intel Xeon).", "HSE06 single point, 4 runs (164 atoms): 558 to 772 s each on 16 vCPUs (AMD EPYC)."]}